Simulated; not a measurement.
{"formula": "YNiP", "space_group": "P6_3/mmc", "property": "optical response and colour of a metal", "method": {"name": "r²SCAN", "program": "dft", "known_error": "In our tests on 21 metals, its reflectance near 633 nm missed the measured one by 4 percentage points in the median, but by 19 to 28 in copper, TiN and AuAl₂, and in an earlier test by 38 in VN."}, "notes": ["The spectrum is that of independent particles, without local fields or spin–orbit coupling. The free electrons' damping isn't calculated, but taken as 0.1 eV. The transitions between bands are smeared by 0.1 eV, and their lifetimes, which would smooth peaks and dips, are left out.", "A reflectance is a flat surface's at normal incidence, and the colour is that of its mirror reflection in daylight. They and ε are means over polarisations. The film is free-standing and has that mean ε, and the sunlight is AM1.5G. The sphere is far smaller than the wavelength, and a value for a range is a mean over photon energy.", "The lowest plasmon is taken as the first energy at which ε₁ rises through zero with an ε₂ under 2, or under 5 if that zero is sharp. The strongest peak of energy loss can lie far higher. Over 8 eV ε₁ often grazes zero, so the plasmon can be many eV wide, and another zero could have counted. Its energy hasn't been tested against measurement.", "The remaining notes are on the crystal's structure and ground state.", "A crystal with this formula and space group has been made, but this one began from another, predicted structure, and needn't have the same arrangement of atoms."], "structure": {"cell": {"a": 3.862, "c": 7.81}, "sites": [["Y", "2a", 0, 0, 0], ["Ni", "2c", "1/3", "2/3", 0.25], ["P", "2d", "1/3", "2/3", 0.75]], "relaxed_in": "r²SCAN", "starting_structure": "a calculated one from the Alexandria database"}, "values": {"unscreened_plasma_energy_of_free_electrons_eV": 3.92, "least_unscreened_plasma_energy_over_polarisations_eV": 2.9, "polarisation_of_plasmon_and_onset": "across c", "lowest_plasmon_eV": 16.99, "interband_onset_eV": null, "reflectance_percent": {"450 nm": 33, "550 nm": 37, "633 nm": 48, "650 nm": 50}, "permittivity_at_633_nm": {"ε1": 1.2, "ε2": 9.0}, "interband_ε2": {"0.5 eV": 28, "0.75 eV": 21, "1 eV": 16, "1.25 eV": 12, "1.5 eV": 15, "2 eV": 8.8, "3 eV": 6.8, "5 eV": 9.1}, "colour_CIELAB": {"L*": 68, "a*": 7, "b*": 7, "C*": 10}, "sunlight_absorbed_by_an_opaque_piece_percent": 53, "daylight_through_a_10_nm_film_percent": 43, "width_of_hyperbolic_range_eV": 0.0, "absorption_of_a_small_sphere_in_water_um2_per_um3": {"400 to 700 nm": 21, "700 to 1350 nm": 8.0}, "mean_interband_ε2_from_800_to_2500_nm": 18}, "ground_state": {"method": "r²SCAN", "program": "dft", "energy_above_hull_meV_per_atom": 0, "magnetic_order": "none"}, "notes_on_the_results": {"notes": ["The free electrons' plasma energy is 3.92 eV (4.3 across c and 2.9 along c). The plasmon is given for light polarised across c, where the crystal conducts best. That polarisation's ε₁ first rises through zero at 1.34 eV, but with an ε₂ of 13 that is too damped to count as a plasmon. The lowest zero that is sharp, or has little loss, is the plasmon at 16.99 eV.", "Up to 8 eV, the mean ε₂ of the transitions between bands has local peaks of 16 at 1.6 eV, 10 at 4.5 eV and 9.5 at 6.8 eV. For light polarised across c, the ε₂ of the transitions between bands is already over 1 at 0.3 eV, the lowest energy that is looked at, so no onset is given. A clear window, in which it stays under 1 just above the plasmon, is looked for only where the plasmon lies under 5 eV.", "At 633 nm, by axis, ε is −4.0 + 7.6i across c and 12 + 12i along c. Depending on the polarisation, it reflects 52% across c and 40% along c, a contrast of 12 points.", "Between 0.5 and 5 eV, a small sphere of it in water absorbs with its most prominent peak at 3.52 eV, where its cross-section for each volume is 24 μm² per μm³ and ε is 2.2 + 5.4i for the polarisation that absorbs most. By 5 eV that cross-section has risen further, to 43. The sphere's plasmon needs ε₁ near −3.5 and a small ε₂.", "From 1.54 eV to 2.20 eV, ε₁ is negative for one polarisation and positive for another, and that is the widest of several such stretches. But to count as hyperbolic it has to be larger in size than ε₂ in both, and no such range is 0.05 eV wide. Within that stretch it comes nearest at 1.88 eV, where ε is −5.8 + 9.3i across c and 11 + 10i along c."]}, "run_times": {"this_property": ["r²SCAN single point with independent-particle optics (6 atoms, 726 k-points, 86 bands, k·p interpolation between the k-points): 38 s on 4 vCPUs (AMD EPYC)."]}}